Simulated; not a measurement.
{"formula": "Ag2Mo2O7", "space_group": "P-1", "property": "elastic stiffness", "method": {"name": "r²SCAN, from the stresses under strains of about 1% with the atoms relaxed, at 0 K", "program": "dft", "known_error": "In our tests of r²SCAN on semiconductors and insulators without moments, the bulk modulus was typically 6% from the measured one (167 crystals), and the shear modulus 4%, mostly too high (57)."}, "notes": ["The constants are the independent ones, in Voigt's notation, with x along a and y in the plane of a and b.", "The first three moduli are a polycrystal's, as Hill's means of Reuss's and Voigt's bounds, and they give the sound speeds and the Debye temperature. The hydrostatic bulk modulus is a single crystal's, in the limit of zero pressure. The minimum conductivity is Cahill's estimate of what vibrations alone would carry in the same solid fully disordered, at high temperature, and isn't the crystal's.", "An elastically stable crystal can still have unstable vibrations.", "The remaining notes are on the crystal's structure and ground state.", "r²SCAN puts Cu's and Ag's filled d levels too high, so such a compound's gap is typically 0.8 to 1.5 eV too narrow, and can close."], "caution": "Some of these results are doubtful; see the notes after them.", "structure": {"cell": {"a": 6.07, "b": 7.523, "c": 7.672, "alpha": 111.51, "beta": 92.5, "gamma": 113.14}, "sites": [["Ag", "2i", 0.2061, 0.2135, 0.2255], ["Ag", "2i", 0.2266, 0.7286, 0.5428], ["Mo", "2i", 0.2408, 0.7295, 0.0433], ["Mo", "2i", 0.3293, 0.3247, 0.7472], ["O", "2i", 0.075, 0.3789, 0.8928], ["O", "2i", 0.1388, 0.7502, 0.8383], ["O", "2i", 0.1669, 0.0537, 0.6667], ["O", "2i", 0.2501, 0.3902, 0.5647], ["O", "2i", 0.3571, 0.6409, 0.2682], ["O", "2i", 0.374, 0.9904, 0.2174], ["O", "2i", 0.4955, 0.3347, 0.0329]], "relaxed_in": "r²SCAN", "starting_structure": "a measured one from the Crystallography Open Database"}, "values": {"bulk_modulus_GPa": 62.2, "shear_modulus_GPa": 17.9, "young_modulus_GPa": 49.0, "poisson_ratio": 0.37, "elastically_stable": true, "elastic_constants_GPa": {"C11": 157, "C12": 55.3, "C13": 68.9, "C22": 57.3, "C23": 49.0, "C33": 101, "C44": 15.4, "C55": 19.7, "C66": 16.7, "C14": -2.6, "C15": -3.2, "C16": -8.6, "C24": -6.7, "C25": -1.8, "C26": -6.2, "C34": -7.2, "C35": -6.8, "C36": -10.1, "C45": 4.4, "C46": 1.7, "C56": 1.6}, "density_g_per_cm3": 5.9, "hydrostatic_bulk_modulus_GPa": 51.0, "bulk_modulus_bounds_GPa": [51.0, 73.5], "shear_modulus_bounds_GPa": [16.0, 19.8], "universal_anisotropy_index": 1.6, "bulk_over_shear_modulus": 3.47, "young_moduli_along_x_y_z_GPa": [94.1, 28.0, 52.2], "linear_compressibilities_along_x_y_z_per_TPa": [-0.49, 16.7, 3.44], "longitudinal_sound_speed_km_per_s": 3.82, "transverse_sound_speed_km_per_s": 1.74, "mean_sound_speed_km_per_s": 1.96, "debye_temperature_K": 247, "minimum_lattice_thermal_conductivity_W_per_m_K": 0.72}, "ground_state": {"method": "r²SCAN", "program": "dft", "energy_above_hull_meV_per_atom": 0, "magnetic_order": "none"}, "notes_on_the_results": {"notes": ["The crystal is so anisotropic that its polycrystal's bulk modulus, and what follows from that, is only a rough guide."]}, "run_times": {"this_property": ["r²SCAN relaxation in a fixed cell for the elastic constants, 4 runs (22 atoms, 64 k-points, 8 steps): 29 to 42 s each on 16 vCPUs, summing to 2.3 min.", "r²SCAN relaxation in a fixed cell for the elastic constants, 9 runs (22 atoms, 64 k-points): from 54 s (4 steps) to 3.2 min (8 steps) on 4 vCPUs, summing to 17 min.", "Together these used 1.7 vCPU-hours."]}}